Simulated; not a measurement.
{"formula": "Li2IrO3", "space_group": "P-1", "property": "relaxed structure and ground state", "method": {"name": "r²SCANh", "program": "dft", "in_general": "The crystal is relaxed with density functional theory in a plane-wave PAW code, using r²SCANh, a hybrid of r²SCAN with a tenth of exact exchange, with spin. DFT starts from a learned potential's guess (PET-MAD or PET-OMat) where that lies near the starting structure, and from the starting structure too where the guess goes far. A few collinear magnetic orders are tried wherever a moment survives, and the relaxation keeps the starting symmetry unless such an order lowers it. All this is at 0 K, for perfectly ordered crystals, without zero-point energy, spin–orbit coupling, a Hubbard U or long-range dispersion forces. Here r²SCAN relaxes each crystal first and searches its magnetic orders. r²SCANh then relaxes it again on a coarser k-mesh, and its energy is corrected to the usual mesh by the change that r²SCAN shows between the two. That leaves an error of about 2 meV per atom in an insulator, and up to 20 in a metal. Where both functionals give a crystal no moments and a gap of over 0.15 eV, and r²SCAN shows that the coarser mesh displaces its structure, that is corrected in the same way."}, "values": {"volume_Å3_per_atom": 8.79, "density_g_per_cm3": 8.0, "formation_energy_eV_per_atom": -1.562, "band_gap_eV": 1.35, "least_direct_gap_eV": 1.37, "magnetic_order": "none"}, "structure": {"cell": {"a": 4.926, "b": 4.939, "c": 5.057, "alpha": 81.3, "beta": 71.99, "gamma": 64.39}, "sites": [["Li", "1a", 0, 0, 0], ["Li", "1f", 0.5, 0, 0.5], ["Li", "2i", 0.1474, 0.6863, 0.5037], ["Ir", "2i", 0.3472, 0.3469, 0.9979], ["O", "2i", 0.0728, 0.346, 0.7796], ["O", "2i", 0.2689, 0.0056, 0.2208], ["O", "2i", 0.409, 0.6791, 0.7398]], "relaxed_in": "r²SCANh", "starting_structure": "a calculated one from the Open Quantum Materials Database", "before_relaxation": {"space_group": "C2/m", "cell": {"a": 5.083, "b": 8.891, "c": 5.096, "beta": 109.39}, "sites": [["Li", "2a", 0, 0, 0], ["Li", "2d", 0, 0.5, 0.5], ["Li", "4g", 0, 0.3411, 0], ["Ir", "4h", 0, 0.1682, 0.5], ["O", "4i", 0.2366, 0, 0.7368], ["O", "8j", 0.2483, 0.1704, 0.2579]]}}, "notes_on_the_results": {"notes": ["Relaxed Li₂IrO₃: space group P-1, 12 atoms in the primitive cell, 8.79 Å³ per atom, 8.00 g/cm³", "The crystal began in space group C2/m with 12 atoms in the primitive cell, and lost some of that symmetry.", "Neighbours: Li1 has 6 O (2 at 1.99, 2 at 2.00 and 2 at 2.13 Å) [LiO₆ octahedron, angles 87 to 93°]. Li2 has 6 O (2 at 1.97, 2 at 2.06 and 2 at 2.26 Å) [LiO₆ octahedron, uneven bonds, angles 85 to 95°]. Li3 has 6 O at 2.00 to 2.27 Å [LiO₆ octahedron, uneven bonds, angles 84 to 98°]. Ir has 6 O at 1.99 to 2.07 Å and 1 Ir at 2.56 Å [IrO₆ octahedron, angles 81 to 101°]. O1 has 2 Ir at 1.99 and 2.05 Å and 4 Li at 2.00 to 2.26 Å. O2 and O3 have 4 Li at 1.97 to 2.27 Å and 2 Ir at 1.99 to 2.07 Å. The shortest Li–Li distance is 2.78 Å and Li–Ir 2.89 Å.", "Formation energy: −1.562 eV per atom, from bcc Li (space group Im-3m), fcc Ir (space group Fm-3m) and O₂ molecules.", "Magnetism: no moments. r²SCAN gives moments, which didn't survive in r²SCANh. Weak ones can be lost as a run starts, so that isn't certain.", "r²SCAN had relaxed the crystal to 8.99 Å³ per atom.", "Band gap (r²SCANh): 1.35 eV, indirect, from a point near k = (−0.17, 0.25, 0.34) to the zone-boundary point k = (0, 0.5, 0.5). The least direct gap is 1.37 eV, at the zone-boundary point k = (0, 0.5, 0.5). On this structure r²SCAN's gap is 0.58 eV, and its least direct gap is 0.60 eV. Here k is in the reciprocal axes of the conventional cell."]}, "run_times": {"this_calculation": ["r²SCAN single point, 6 runs: from 8 s (12 atoms, 192 k-points, light settings) to 12 s (12 atoms, 192 k-points, spin-polarised, light settings) on 4 vCPUs, summing to 60 s.", "r²SCAN single point, 21 runs: from 7 s (24 atoms, 96 k-points, spin-polarised, light settings) to 29 s (24 atoms, 500 k-points, spin-polarised) on 16 vCPUs, summing to 4.5 min.", "r²SCAN relaxation, 6 runs: from 9 s (12 atoms, 360 k-points, 6 steps) to 98 s (24 atoms, 192 k-points, spin-polarised, 13 steps) on 16 vCPUs, summing to 4.7 min.", "r²SCAN single point (12 atoms, 192 k-points, spin-polarised, light settings): 84 s on 4 vCPUs (AMD EPYC).", "r²SCANh single point, 4 runs: from 15 s (12 atoms, 150 k-points) to 89 s (24 atoms, 40 k-points, spin-polarised) on 16 vCPUs, summing to 3.3 min.", "PBEsol+U single point, 9 runs (spin-polarised): from 9 s (12 atoms, 3×3×3 k-mesh) to 23 s (24 atoms, 18 k-points) on 4 vCPUs (Intel Xeon), summing to 2.3 min.", "PBEsol+U search for the lowest filling of the orbitals, 2 runs (spin-polarised, light settings): 1.8 min (12 atoms, 3×3×3 k-mesh) and 4.0 min (24 atoms, 18 k-points) on 4 vCPUs (Intel Xeon).", "r²SCANh single point, 2 runs (spin-polarised): 57 s (12 atoms, 80 k-points) and 7.8 min (24 atoms, 40 k-points) on 16 vCPUs (AMD EPYC).", "r²SCANh relaxation, 3 runs (spin-polarised): from 63 s (12 atoms, 80 k-points, 7 steps) to 3.2 min (24 atoms, 40 k-points, 11 steps) on 16 vCPUs (AMD EPYC), summing to 7.0 min.", "r²SCANh relaxation (24 atoms, 40 k-points, spin-polarised, 7 steps): 57 min on 16 vCPUs (Intel Xeon).", "r²SCAN single point with band energies, 3 runs (12 atoms, 252 k-points): from 4 s (bands at 39 k-points) to 27 s (bands at 576 k-points) on 16 vCPUs, summing to 37 s.", "r²SCANh single point with band energies (12 atoms, 150 k-points, bands at 4 k-points): 23 s on 16 vCPUs (AMD EPYC).", "Together these used 24 vCPU-hours."]}}